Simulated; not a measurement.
{"material": "amorphous SiO₂/largely crystalline HfO₂ with an oxide layer of Ce", "family": "dipole layers between amorphous silica and largely crystalline hafnia", "design": {"dopant": "Ce", "codopant": null, "share": 50}, "added_cations_1e14_per_cm2": {"Ce": 7.26}, "method": "Learned potentials made this structure. NEP89 quenched the two films, and PET-MAD relaxed them, and then, with every mass set to 25 u, melted the middle of the stack at 5000 K, held it at 3200 K for 4.5 ps, cooled it to 1400 K in 9 ps and then to 100 K, and relaxed it. r²SCAN at 500 eV (PAW, Γ point, dipole correction) then relaxed it for up to 12 steps, towards 0.12 eV/Å. Atoms tagged 0 stayed where the potentials put them, and those tagged 2 moved as one body. The undoped stacks' and crystalline oxides' values were calculated beforehand in the DFT code, with the same PAW files. A threshold shift is the vacuum step of a blank, which is the same stack with a layer of HfO₂, less this stack's.", "check_against_measurements": "This method missed its check: for six elements, differences between mean shifts were 0.32 V off, where 0.25 was allowed and predicting no change gives 0.44. That supports a large change's direction, and not its size. The other quantities are unchecked. No measured shift was compared for Ce.", "limits": "There is no silicon channel, gate metal or fixed charge, and the layer was put at the interface by hand. The potentials have no explicit long-range electrostatics. PET-MAD's energies favour large dipoles more than r²SCAN's do, so it probably exaggerates differences between layers. The slab's free faces can set its gap. The melt's height is fixed by an assumed volume for each oxide, which the added thickness mostly repeats.", "note": "This is one small glass. Its step scatters from glass to glass by 0.6 to 1.2 V, depending on the layer, so only the mean of many is a prediction. A state's shares are as the DFT code divides it among the atoms, and another division would give other shares.", "zero_of_the_shifts": "The blank only adds HfO₂ to HfO₂, which should shift nothing, yet its vacuum step lies 0.26 ± 0.05 V from that of the stack with no layer, for an unknown cause. So the zero of these shifts is unsure by about that much, and those from the blank were mostly more negative than the measured ones.", "threshold_shift_of_all_cells_V": {"mean": -0.481, "standard_error": 0.057, "cells": 124, "mean_from_the_stack_with_no_layer": -0.22}, "r2SCAN": {"vacuum_step_hafnia_less_silica_eV": 0.036, "slab_gap_eV": 0.813, "highest_filled_state_shares": {"O": 0.95, "Si": 0.0, "Hf": 0.05, "Ce": 0.0}, "lowest_empty_state_shares": {"O": 0.05, "Si": 0.0, "Hf": 0.0, "Ce": 0.95}, "threshold_shift_V": -1.731, "largest_force_left_eV_per_angstrom": 0.108, "dopants": {"Ce": {"effective_coordination_number": 5.14, "oxygen_bond_angstrom": 2.256, "share_of_its_oxygens_on_Si": 0.12, "share_of_its_oxygens_on_Hf": 0.82}}, "Si_O_Si_bridges": 44, "oxygens_on_one_Si": 8, "O_O_bonds": 0}, "structure_from_the_learned_potentials": {"cell_angstrom": [10.5, 10.5, 29.0], "elements": "O O O O O Si Si O O O O O O O Si O O Si O O O Si Si Si Si O O Si O O O Si O Si O O O O O O O Si O O O Si O Si O O Si Si O O Si O Si O O Si Si O O O Si O Si O O Si O Si O O O O Hf Hf O Hf Hf O O O O O O O O Hf O O Hf Hf O Hf O Hf Hf O O O Hf O Hf Hf O Hf O Hf O O O O Hf O Hf Hf O Hf O Hf O Hf O O O O O O O O O O O O O O O Hf Hf Hf O O O Ce O O O O Ce O O Ce Ce Ce Ce O O O O O Ce Ce O O O O", "tags": "000100001100000111100001011101001111100100100110101111101101001110011110211212212211111222212122211111211222112122121222111211122212112221212112111111111111111111111111", "positions_angstrom": [[8.595, 2.858, 5.08], [7.49, 2.323, 7.39], [4.572, 2.184, 7.674], [4.626, 6.658, 12.041], [8.938, 7.068, 8.331], [7.246, 3.088, 5.981], [4.482, 1.883, 6.085], [7.182, 4.684, 6.264], [7.478, 2.918, 11.431], [4.946, 9.163, 9.768], [0.291, 10.341, 7.745], [3.583, 8.041, 5.628], [9.866, 8.601, 6.038], [5.073, 6.066, 6.192], [10.054, 2.414, 5.682], [7.704, 5.584, 10.523], [0.876, 8.175, 14.726], [4.58, 3.166, 9.054], [4.158, 2.24, 10.327], [5.875, 2.416, 5.401], [7.478, 7.368, 6.23], [3.532, 6.531, 6.232], [8.811, 2.454, 8.312], [2.097, 9.195, 14.63], [6.568, 6.095, 6.767], [8.729, 3.724, 9.268], [2.654, 10.23, 10.408], [4.037, 2.405, 11.932], [2.935, 6.519, 7.753], [3.653, 4.516, 9.306], [10.207, 0.818, 5.344], [3.209, 9.513, 6.216], [10.486, 2.485, 12.908], [10.141, 9.067, 11.675], [0.392, 7.622, 11.536], [2.821, 1.427, 12.397], [9.029, 1.155, 9.225], [2.65, 5.409, 5.418], [6.499, 6.269, 8.388], [6.085, 3.693, 9.368], [4.184, 0.282, 5.84], [2.167, 3.931, 5.959], [1.213, 5.752, 9.712], [8.343, 9.506, 7.857], [10.048, 2.59, 7.292], [7.659, 6.788, 9.402], [5.426, 1.837, 12.585], [9.527, 10.202, 8.754], [9.25, 5.533, 14.735], [0.786, 3.398, 5.256], [3.668, 5.548, 12.672], [2.3, 10.451, 11.973], [9.82, 9.42, 10.126], [2.13, 5.851, 12.123], [1.626, 6.819, 10.895], [2.064, 4.099, 7.594], [3.364, 9.103, 9.445], [2.86, 9.3, 13.051], [1.741, 9.798, 5.62], [7.44, 3.996, 10.205], [8.673, 8.107, 7.062], [3.147, 9.31, 7.818], [2.702, 7.759, 10.126], [5.904, 9.008, 12.319], [6.233, 9.258, 10.765], [3.262, 2.797, 5.555], [2.335, 5.307, 8.664], [7.291, 8.155, 10.19], [6.805, 0.313, 10.788], [6.927, 1.453, 11.956], [9.002, 9.045, 12.806], [0.245, 10.005, 6.154], [4.019, 2.704, 23.853], [3.995, 8.412, 18.227], [6.309, 9.143, 17.516], [1.577, 2.703, 23.914], [9.872, 1.068, 19.65], [2.727, 4.453, 23.488], [9.227, 7.952, 21.899], [7.66, 8.979, 14.393], [0.138, 6.202, 22.389], [9.268, 9.708, 23.85], [6.42, 4.114, 18.801], [3.443, 4.146, 17.047], [0.089, 9.807, 20.153], [5.812, 9.598, 14.895], [2.81, 0.179, 17.77], [9.267, 2.707, 23.852], [6.826, 2.705, 23.907], [2.726, 0.952, 23.487], [6.506, 0.955, 22.088], [2.657, 5.59, 19.611], [7.973, 4.454, 23.481], [9.366, 3.122, 17.1], [1.577, 9.701, 23.912], [0.14, 2.704, 22.383], [9.229, 0.961, 21.896], [7.056, 5.844, 15.806], [6.814, 1.995, 18.921], [10.454, 1.482, 17.748], [0.402, 2.675, 20.35], [7.692, 7.57, 18.924], [2.726, 7.951, 23.489], [8.86, 2.715, 15.123], [3.847, 0.847, 19.733], [5.388, 6.205, 22.379], [6.502, 4.455, 22.09], [7.973, 7.954, 23.481], [5.602, 6.264, 20.16], [4.608, 9.952, 16.75], [3.979, 0.955, 21.902], [6.385, 4.157, 14.958], [6.826, 6.205, 23.905], [4.019, 9.707, 23.859], [8.36, 9.137, 17.631], [3.978, 7.959, 21.902], [5.666, 8.151, 19.271], [7.976, 0.955, 23.479], [1.255, 0.954, 22.098], [0.142, 9.702, 22.383], [8.558, 10.233, 15.727], [1.034, 4.443, 19.608], [1.943, 6.957, 17.287], [5.389, 2.704, 22.38], [4.408, 1.332, 15.779], [10.269, 8.439, 17.736], [2.834, 2.609, 19.167], [1.253, 4.455, 22.102], [1.579, 6.202, 23.92], [4.022, 6.205, 23.856], [8.104, 0.297, 18.924], [6.827, 9.705, 23.907], [3.821, 6.067, 14.232], [7.316, 2.28, 17.022], [9.224, 4.46, 21.897], [3.975, 4.458, 21.899], [9.268, 6.204, 23.861], [5.278, 2.436, 20.28], [1.254, 7.949, 22.1], [4.844, 7.973, 13.677], [5.388, 9.705, 22.384], [3.326, 5.925, 16.251], [1.475, 5.391, 15.209], [6.504, 7.956, 22.09], [5.398, 9.807, 20.29], [4.363, 4.44, 19.35], [3.468, 8.613, 15.36], [8.657, 2.95, 19.157], [5.222, 0.91, 18.214], [6.578, 7.148, 14.218], [10.054, 1.034, 14.361], [2.66, 9.812, 20.26], [1.623, 0.185, 15.02], [8.035, 5.437, 19.559], [2.339, 2.102, 16.86], [0.164, 4.299, 13.884], [1.756, 8.557, 19.058], [7.692, 0.959, 13.293], [0.446, 4.268, 17.752], [10.298, 5.908, 20.1], [0.682, 10.268, 12.181], [5.322, 6.24, 16.704], [6.423, 2.117, 15.092], [0.011, 6.759, 16.273], [8.421, 5.15, 17.29], [0.772, 2.745, 15.489], [3.84, 3.93, 12.475], [8.252, 7.732, 15.994]]}, "structure_after_r2SCAN": {"cell_angstrom": [10.5, 10.5, 29.0], "elements": "O O O O O Si Si O O O O O O O Si O O Si O O O Si Si Si Si O O Si O O O Si O Si O O O O O O O Si O O O Si O Si O O Si Si O O Si O Si O O Si Si O O O Si O Si O O Si O Si O O O O Hf Hf O Hf Hf O O O O O O O O Hf O O Hf Hf O Hf O Hf Hf O O O Hf O Hf Hf O Hf O Hf O O O O Hf O Hf Hf O Hf O Hf O Hf O O O O O O O O O O O O O O O Hf Hf Hf O O O Ce O O O O Ce O O Ce Ce Ce Ce O O O O O Ce Ce O O O O", "tags": "000100001100000111100001011101001111100100100110101111101101001110011110211212212211111222212122211111211222112122121222111211122212112221212112111111111111111111111111", "positions_angstrom": [[8.595, 2.858, 5.08], [7.49, 2.323, 7.39], [4.572, 2.184, 7.674], [4.749, 6.654, 11.835], [8.938, 7.068, 8.331], [7.246, 3.088, 5.981], [4.482, 1.883, 6.085], [7.182, 4.684, 6.264], [7.477, 2.924, 11.358], [5.0, 9.162, 9.645], [0.291, 10.341, 7.745], [3.583, 8.041, 5.628], [9.866, 8.601, 6.038], [5.073, 6.066, 6.192], [10.054, 2.414, 5.682], [7.721, 5.598, 10.517], [0.958, 8.188, 14.504], [4.587, 3.181, 9.03], [4.192, 2.22, 10.271], [5.875, 2.416, 5.401], [7.478, 7.368, 6.23], [3.532, 6.531, 6.232], [8.811, 2.454, 8.312], [2.199, 9.175, 14.474], [6.568, 6.095, 6.767], [8.727, 3.751, 9.228], [2.733, 10.281, 10.333], [4.09, 2.394, 11.868], [2.935, 6.519, 7.753], [3.648, 4.519, 9.31], [10.207, 0.818, 5.344], [3.209, 9.513, 6.216], [10.527, 2.477, 12.667], [10.229, 9.061, 11.613], [0.454, 7.61, 11.518], [2.865, 1.444, 12.352], [9.045, 1.16, 9.228], [2.65, 5.409, 5.418], [6.499, 6.269, 8.388], [6.085, 3.735, 9.318], [4.184, 0.282, 5.84], [2.167, 3.931, 5.959], [1.204, 5.776, 9.684], [8.343, 9.506, 7.857], [10.048, 2.59, 7.292], [7.665, 6.79, 9.392], [5.474, 1.799, 12.492], [9.527, 10.202, 8.754], [9.388, 5.546, 14.538], [0.786, 3.398, 5.256], [3.804, 5.556, 12.502], [2.374, 10.47, 11.893], [9.884, 9.383, 10.073], [2.248, 5.849, 12.018], [1.681, 6.835, 10.849], [2.064, 4.099, 7.594], [3.408, 9.117, 9.412], [2.959, 9.289, 12.898], [1.741, 9.798, 5.62], [7.436, 4.024, 10.163], [8.673, 8.107, 7.062], [3.147, 9.31, 7.818], [2.737, 7.789, 10.093], [5.93, 9.086, 12.187], [6.271, 9.295, 10.642], [3.262, 2.797, 5.555], [2.335, 5.307, 8.664], [7.336, 8.178, 10.14], [6.838, 0.347, 10.63], [6.966, 1.436, 11.839], [9.063, 9.07, 12.689], [0.245, 10.005, 6.154], [4.243, 2.779, 23.485], [4.178, 8.434, 17.978], [6.487, 9.184, 17.279], [1.801, 2.778, 23.545], [10.08, 1.128, 19.331], [2.951, 4.528, 23.12], [9.451, 8.028, 21.531], [7.744, 9.024, 14.24], [0.362, 6.277, 22.021], [9.492, 9.783, 23.481], [6.66, 4.134, 18.523], [3.636, 4.143, 16.726], [0.312, 9.87, 19.809], [5.873, 9.6, 14.719], [2.992, 0.22, 17.52], [9.491, 2.782, 23.484], [7.05, 2.78, 23.538], [2.95, 1.028, 23.119], [6.731, 1.03, 21.72], [2.897, 5.667, 19.254], [8.197, 4.53, 23.112], [9.499, 3.184, 16.862], [1.801, 9.776, 23.544], [0.364, 2.78, 22.015], [9.453, 1.036, 21.527], [7.208, 5.887, 15.568], [6.998, 1.978, 18.66], [10.616, 1.548, 17.402], [0.612, 2.747, 19.98], [7.902, 7.604, 18.676], [2.95, 8.027, 23.121], [9.037, 2.758, 14.898], [4.012, 0.909, 19.409], [5.612, 6.28, 22.011], [6.726, 4.53, 21.721], [8.197, 8.029, 23.113], [5.841, 6.288, 19.823], [4.76, 9.938, 16.53], [4.203, 1.03, 21.533], [6.55, 4.198, 14.71], [7.05, 6.28, 23.536], [4.244, 9.782, 23.49], [8.559, 9.165, 17.408], [4.202, 8.034, 21.534], [5.868, 8.201, 19.01], [8.2, 1.03, 23.11], [1.479, 1.029, 21.729], [0.366, 9.778, 22.014], [8.681, 10.277, 15.528], [1.283, 4.5, 19.265], [2.088, 6.967, 17.066], [5.613, 2.78, 22.012], [4.505, 1.364, 15.477], [10.452, 8.484, 17.47], [3.009, 2.686, 18.84], [1.477, 4.53, 21.734], [1.803, 6.277, 23.552], [4.246, 6.28, 23.488], [8.304, 0.325, 18.658], [7.051, 9.781, 23.539], [3.997, 6.081, 14.041], [7.503, 2.316, 16.772], [9.448, 4.536, 21.528], [4.199, 4.534, 21.531], [9.492, 6.279, 23.492], [5.453, 2.488, 19.931], [1.479, 8.024, 21.732], [4.943, 7.978, 13.51], [5.612, 9.781, 22.015], [3.451, 5.948, 16.021], [1.64, 5.426, 14.963], [6.728, 8.031, 21.722], [5.604, 9.917, 19.926], [4.606, 4.486, 19.009], [3.562, 8.562, 15.186], [8.839, 2.954, 18.892], [5.395, 0.993, 17.854], [6.702, 7.186, 14.003], [10.196, 1.061, 14.179], [2.863, 9.855, 19.985], [1.767, 0.174, 14.866], [8.233, 5.477, 19.316], [2.536, 2.117, 16.54], [0.32, 4.315, 13.645], [1.946, 8.496, 18.894], [7.75, 0.929, 13.15], [0.593, 4.35, 17.436], [10.554, 5.993, 19.739], [0.76, 10.269, 12.092], [5.476, 6.248, 16.494], [6.514, 2.158, 14.904], [0.144, 6.754, 16.082], [8.573, 5.21, 17.064], [0.995, 2.76, 15.122], [3.936, 3.929, 12.376], [8.382, 7.759, 15.783]]}, "run_times": ["melt and quench of 2 cells with the learned potential PET-MAD, 64 runs (168 atoms): 2,114 to 5,692 s each on 4 vCPUs (AMD EPYC, Intel Xeon).", "r²SCAN relaxation, 128 runs (168 atoms): 595 to 18,327 s each on 16 vCPUs (AMD EPYC, Intel Xeon).", "HSE06 single point, 4 runs (168 atoms): 548 to 1,435 s each on 16 vCPUs (AMD EPYC, Intel Xeon)."]}